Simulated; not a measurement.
{"formula": "K6Ti2OS6", "space_group": "P2_1/c", "property": "relaxed structure and formation energy", "method": {"name": "r²SCAN+rVV10", "program": "dft"}, "notes": ["A learned potential took the relaxation's first steps, and DFT finished it. No distortion of lower symmetry was looked for, except any that an order of spins or orbitals brings, so the crystal may be unstable against one.", "The hull is built from a list of measured and predicted phases of these elements, in the same method. Most of those were relaxed by a learned potential and then loosely by DFT, which in a few left the potential's cell as it was.", "In our tests the cohesive energies of 22 transition metals missed by 0.4 eV per atom on average, and a compound carries its elements' errors in proportion.", "A label such as K1 counts that element's sites, in the structure's order.", "Our list of phases has no other structure of this formula, so none was compared.", "The gap in r²SCAN+rVV10 is typically 20 to 30% too narrow, by our tests."], "structure": {"cell": {"a": 13.235, "b": 10.273, "c": 12.882, "beta": 105.29}, "sites": [["K", "4e", 0.0086, 0.1591, 0.3978], ["K", "4e", 0.0841, 0.0223, 0.1623], ["K", "4e", 0.2011, 0.7403, 0.4371], ["K", "4e", 0.2847, 0.2171, 0.5858], ["K", "4e", 0.4059, 0.5464, 0.8269], ["K", "4e", 0.4683, 0.1702, 0.8971], ["Ti", "4e", 0.1806, 0.1311, 0.7953], ["Ti", "4e", 0.3397, 0.6071, 0.2173], ["O", "4e", 0.2872, 0.045, 0.7576], ["S", "4e", 0.0345, 0.1462, 0.6557], ["S", "4e", 0.145, 0.0549, 0.9456], ["S", "4e", 0.2218, 0.7302, 0.6966], ["S", "4e", 0.2456, 0.1689, 0.3353], ["S", "4e", 0.3764, 0.5715, 0.0601], ["S", "4e", 0.492, 0.6498, 0.3424]], "relaxed_in": "r²SCAN+rVV10", "before_relaxation": {"source": "a measured one from the Crystallography Open Database", "space_group": "P2_1/c", "cell": {"a": 13.281, "b": 10.364, "c": 12.963, "beta": 105.61}, "sites": [["K", "4e", 0.0048, 0.1579, 0.3957], ["K", "4e", 0.0867, 0.0238, 0.1606], ["K", "4e", 0.204, 0.7352, 0.4349], ["K", "4e", 0.2857, 0.2169, 0.5839], ["K", "4e", 0.406, 0.5445, 0.8296], ["K", "4e", 0.4699, 0.1675, 0.8966], ["Ti", "4e", 0.1783, 0.1302, 0.7931], ["Ti", "4e", 0.3376, 0.6097, 0.2164], ["O", "4e", 0.2809, 0.038, 0.7559], ["S", "4e", 0.0329, 0.147, 0.6551], ["S", "4e", 0.1419, 0.0578, 0.942], ["S", "4e", 0.2244, 0.7256, 0.6944], ["S", "4e", 0.2473, 0.1737, 0.3316], ["S", "4e", 0.3749, 0.5721, 0.0614], ["S", "4e", 0.4886, 0.6507, 0.3423]]}}, "values": {"formation_energy_eV_per_atom": -1.754, "energy_above_hull_meV_per_atom": 0, "cohesive_energy_eV_per_atom": 4.2, "band_gap_eV": 2.83, "gap_is_direct": true, "least_direct_gap_eV": 2.83, "density_g_per_cm3": 2.12, "volume_Å3_per_atom": 28.16, "magnetic_order": "none", "dimensions_of_bonding": 3, "is_polar": false, "nearest_neighbours_Å": {"Ti–O": 1.84, "Ti–S": 2.23, "K–O": 2.83, "K–S": 3.05}, "neighbours": {"K1": "6 S at 3.18 to 3.79 Å, 1 Ti at 3.63 Å and 1 K at 3.71 Å", "K2 and K5": "6 S at 3.05 to 3.59 Å", "K3": "5 S at 3.11 to 3.28 Å", "K4": "1 O at 2.83 Å, 6 S at 3.16 to 3.73 Å and 2 Ti at 3.45 and 3.72 Å", "K6": "1 O at 2.89 Å, 5 S at 3.26 to 3.75 Å and 2 Ti at 3.71 and 3.78 Å", "Ti1 and Ti2": "1 O at 1.84 Å and 3 S at 2.23 to 2.27 Å [TiOS₃ tetrahedron, angles 103 to 114°]", "O": "2 Ti at 1.84 Å (149° apart) and 2 K at 2.83 and 2.89 Å", "S1": "1 Ti at 2.27 Å and 7 K at 3.23 to 3.79 Å", "S2, S3 and S5": "1 Ti at 2.23 to 2.25 Å and 5 K at 3.09 to 3.42 Å", "S4 and S6": "1 Ti at 2.23 to 2.27 Å and 6 K at 3.05 to 3.75 Å"}, "shortest_distances_of_other_pairs_Å": {"Ti–Ti": 3.54}, "lowest_mixture_of_other_formulas": [{"formula": "K4TiS4", "space_group": "P-43n", "share_of_atoms": 0.831, "formation_energy_eV_per_atom": -1.569, "structure_is_by_analogy": true}, {"formula": "K2Ti6O13", "space_group": "C2/m", "share_of_atoms": 0.108, "formation_energy_eV_per_atom": -3.245, "structure_is_from": "the Materials Project"}, {"formula": "K2TiS3", "space_group": "C2/c", "share_of_atoms": 0.061, "formation_energy_eV_per_atom": -1.601, "structure_is_from": "the Materials Project"}], "energy_above_that_mixture_meV_per_atom": -3}, "measured": ["Measured at an unlisted temperature: a = 13.281 Å, b = 10.364 Å, c = 12.963 Å and β = 105.61° (Zeitschrift für Naturforschung B 58, 163, 2003; COD 7222432). The relaxed volume is 1.7% smaller. In the measured cell, the relaxed fractional coordinates put every atom within 0.11 Å of its measured place.", "Measured: volume 28.64 Å³/atom (diffraction)."], "notes_on_the_results": {"notes": ["Through its 1 O and 3 S, each Ti shares a corner with 1 Ti (Ti–O–Ti 149°). That count leaves out K.", "The formation energy is relative to bcc K, ω-Ti (lower in r²SCAN+rVV10 than its usual form), O₂ molecules and orthorhombic S₈.", "The relaxed crystal is itself among the listed phases, one from the Materials Project, and the Materials Project or the COD lists a sample in its space group.", "No moments survive from a start with parallel spins.", "The band gap is direct, at Γ. The valence bands are as high at a point near k = (0.06, 0.28, 0.08), to within 0.01 eV. Here k is in the reciprocal axes of the conventional cell."], "on_the_method": {"known_error": "On compounds with a large volume per atom in our tests, it missed measured formation enthalpies by 0.06 eV per atom and volumes by 1.7% on average. Its competing phases and elements may have used any of our builds. Put on one zero, their energies agreed within 0.13 meV per atom in nine of ten, but about one magnetic run in fifty ended in another state."}}, "run_times": {"relaxation_and_ground_state": ["The learned potential PET-MAD, first guess at the structure, which DFT may not use (60 atoms): 13 s on 4 vCPUs (Intel Xeon).", "r²SCAN+rVV10 single point, 2 runs (60 atoms): 20 s (8 k-points, spin-polarised) and 40 s (24 k-points) on 16 vCPUs.", "r²SCAN+rVV10 relaxation (60 atoms, 8 k-points, 6 steps): 29 s on 16 vCPUs (Intel Xeon).", "r²SCAN+rVV10 single point with band energies, 2 runs (60 atoms, 8 k-points): 32 s (bands at 14 k-points) and 41 s (bands at 39 k-points) on 16 vCPUs.", "Together these used 44 vCPU-minutes."]}}